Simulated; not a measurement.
{"formula": "Sr3CaIr8", "space_group": "R3m", "property": "orbital make-up of the electronic states", "method": {"name": "r²SCAN, with Löwdin's projections of the states", "program": "our DFT code", "known_error": "In our tests on 61 crystals, our DFT code and VASP agreed within 0.05 eV on a centre and 1 point on a share nine times in ten, but another choice of orbitals often changes a share by 10 to 60% of itself, and typically moves a centre by 0.1 eV, or by 0.3 for an early metal's d and 0.7 for a metal's p."}, "notes": ["Our DFT code projects the states on free atoms' orbitals, made orthogonal by Löwdin's method, and our own script averages over energy, so counts and shares are approximate.", "A shell's centre is the mean energy of the middle 80% of its filled states, over all its element's atoms, and its marks are the means around their 10% and 90% points. Its count includes its share of the bonds, so a formally empty shell has one too.", "Energies are from the Fermi level, and states are counted down to −12 eV. A shell may have gaps between its marks, so its centre is a mean and needn't be a level. Weight in a distant band can pull a mark far out, and the centre too.", "Densities of states are of both spins, and are converged to about 5%, except beside narrow peaks and in dips. Those at the Fermi level are averaged over about 0.1 eV, so beside a steep edge they take in its tail.", "The rest of the states lies in shells that aren't named, such as most elements' outer s, or in no orbital, as between the atoms. Most metals' empty p shells aren't projected on, so their neighbours' counts and shares take in part of that weight.", "The empty d shells of Sr and Ca are projected on for the shares, and not for the counts.", "The d shells of Sr and Ca are wide enough to take in part of the neighbours' states, so their weight at the Fermi level can be too high.", "These states are calculated without spin–orbit coupling, which would split Ir 5d."], "caution": "The crystal's structure or ground state is in some doubt; see the notes after the results.", "values": {"filled_shells": {"Ir 5d": {"electrons_per_atom": 8.1, "centre_eV": -2.5, "lower_mark_eV": -4.7, "upper_mark_eV": -0.5}}, "states_at_the_fermi_level_per_eV_per_atom": 0.64, "mean_states_per_eV_per_atom_in_ranges_from_the_fermi_level": {"−1.5 to 0 eV": 1.23, "−0.3 to 0 eV": 0.95, "0 to 0.3 eV": 0.67, "0 to 1.5 eV": 0.55}, "shares_at_the_fermi_level_percent": {"Ir 5d": 90, "Sr 4d": 3, "Ca 3d": 1, "the rest": 6}, "states_at_the_fermi_level_per_eV_per_atom_of_its_element": {"Sr 4d": 0.089, "Ca 3d": 0.079, "Ir 5d": 0.86}}, "structure": {"cell": {"a": 5.417, "c": 26.524}, "sites": [["Sr", "3a", 0, 0, 0], ["Sr", "3a", 0, 0, 0.1253], ["Sr", "3a", 0, 0, 0.5001], ["Ca", "3a", 0, 0, 0.6247], ["Ir", "3a", 0, 0, 0.3123], ["Ir", "3a", 0, 0, 0.8125], ["Ir", "9b", 0.1655, 0.8345, 0.8972], ["Ir", "9b", 0.1681, 0.8319, 0.3945]], "relaxed_in": "r²SCAN", "starting_structure": "a calculated one from the Alexandria database"}, "ground_state": {"method": "r²SCAN", "program": "our DFT code", "energy_above_hull_meV_per_atom": 50, "magnetic_order": "ferromagnetic", "kind_of_order_is_decided_in_this_method": false}, "notes_on_the_results": {"notes": ["Within 1.5 eV of the Fermi level the density of states, per eV and atom and averaged over about 0.1 eV, is highest (1.82) at −0.65 eV. Within 1.5 eV of the Fermi level it is lowest (0.33) at +0.75 eV.", "The remaining notes are on the crystal's structure and ground state.", "The crystal's relaxation began in space group Cm with 12 atoms in the primitive cell, and ended within 0.03 Å of the higher symmetry of space group R3m.", "The magnetic order is undecided, since the lowest states are too close to rank with confidence. DFT often gives a metal weak moments that the real one lacks, so this one's may not be real.", "Spin–orbit coupling takes the ground state's density of states at the Fermi level from 0.64 to 0.95 per eV per atom. So large a change may come from a sharp peak, and is then unreliable.", "Spin–orbit coupling takes the ground state's largest spin moment from 0.25 to 0.08 μB."]}, "run_times": {"this_property": ["Our DFT code, r²SCAN single point with density of states, 2 runs (12 atoms, 8×8×8 k-mesh, 14×14×14 k-mesh for the density of states, spin-polarised): 7.9 to 9.4 min each on 16 vCPUs (AMD EPYC).", "Of these, the runs added for the analysis of the shells (methods run: r²SCAN) used 2.1 vCPU-hours.", "Of these, the runs added for the analysis of the Fermi level (methods run: r²SCAN) used 2.5 vCPU-hours.", "A calculation may also rest on runs that weren't added for it."]}}